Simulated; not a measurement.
{"formula": "Mg2Ga9Sn", "space_group": "P4/mmm", "property": "orbital make-up of the electronic states", "method": {"name": "r²SCAN, with Löwdin's projections of the states", "program": "our DFT code", "known_error": "In our tests on 61 crystals, our DFT code and VASP agreed within 0.05 eV on a centre and 1 point on a share nine times in ten, but another choice of orbitals often changes a share by 10 to 60% of itself, and typically moves a centre by 0.1 eV, or by 0.3 for an early metal's d and 0.7 for a metal's p."}, "notes": ["Our DFT code projects the states on free atoms' orbitals, made orthogonal by Löwdin's method, and our own script averages over energy, so counts and shares are approximate.", "A shell's centre is the mean energy of the middle 80% of its filled states, over all its element's atoms, and its marks are the means around their 10% and 90% points. Its count includes its share of the bonds, so a formally empty shell has one too.", "Energies are from the Fermi level, and states are counted down to −17 eV. A shell may have gaps between its marks, so its centre is a mean and needn't be a level. Weight in a distant band can pull a mark far out, and the centre too.", "Densities of states are of both spins, and are converged to about 5%, except beside narrow peaks and in dips. Those at the Fermi level are averaged over about 0.1 eV, so beside a steep edge they take in its tail.", "The rest of the states lies in shells that aren't named, such as most elements' outer s, or in no orbital, as between the atoms. Most metals' empty p shells aren't projected on, so their neighbours' counts and shares take in part of that weight.", "These states are calculated without spin–orbit coupling, which would split Sn 5p.", "The remaining notes are on the crystal's structure and ground state.", "r²SCAN puts grey tin, the reference for Sn, about 0.1 eV per atom too far below white tin, the metal (against the real difference in Mehl et al., arXiv:2010.07168). So a metal's formation energy can be about 0.1 eV too high for each Sn atom, as our fit to measured intermetallics also finds, with a wide scatter. That changes its energy above the hull only where elemental Sn is a competing phase."], "structure": {"cell": {"a": 4.183, "c": 12.85}, "sites": [["Mg", "2g", 0, 0, 0.3422], ["Ga", "1c", 0.5, 0.5, 0], ["Ga", "2e", 0, 0.5, 0.5], ["Ga", "2h", 0.5, 0.5, 0.3397], ["Ga", "4i", 0, 0.5, 0.1801], ["Sn", "1a", 0, 0, 0]], "relaxed_in": "r²SCAN", "starting_structure": "a calculated one from the Alexandria database"}, "values": {"filled_shells": {"Ga 4s": {"electrons_per_atom": 1.3, "centre_eV": -5.45, "lower_mark_eV": -9.8, "upper_mark_eV": -1.2}, "Ga 4p": {"electrons_per_atom": 2.0, "centre_eV": -4.02, "lower_mark_eV": -8.9, "upper_mark_eV": -0.7}, "Sn 5s": {"electrons_per_atom": 1.5, "centre_eV": -6.41, "lower_mark_eV": -10.6, "upper_mark_eV": -1.4}, "Sn 5p": {"electrons_per_atom": 2.2, "centre_eV": -4.08, "lower_mark_eV": -8.8, "upper_mark_eV": -0.7}}, "states_at_the_fermi_level_per_eV_per_atom": 0.35, "mean_states_per_eV_per_atom_in_ranges_from_the_fermi_level": {"−1.5 to 0 eV": 0.36, "−0.3 to 0 eV": 0.37, "0 to 0.3 eV": 0.35, "0 to 1.5 eV": 0.38}, "shares_at_the_fermi_level_percent": {"Ga 4p": 59, "Ga 4s": 23, "Sn 5p": 7, "Sn 5s": 2, "the rest": 8}, "states_at_the_fermi_level_per_eV_per_atom_of_its_element": {"Ga 4s": 0.11, "Ga 4p": 0.27, "Sn 5s": 0.098, "Sn 5p": 0.31}}, "ground_state": {"method": "r²SCAN", "program": "our DFT code", "energy_above_hull_meV_per_atom": 126, "magnetic_order": "none"}, "notes_on_the_results": {"notes": ["Within 1.5 eV of the Fermi level the density of states, per eV and atom and averaged over about 0.1 eV, is highest (0.42) at +0.85 eV. Within 1.5 eV of the Fermi level it is lowest (0.33) at +1.15 eV."]}, "run_times": {"this_property": ["Our DFT code, r²SCAN single point with density of states (12 atoms, 243 k-points, 1,280-point k-mesh for the density of states): 19 s on 16 vCPUs (AMD EPYC)."]}}